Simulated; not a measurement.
{"formula": "Ca2InRuO6", "space_group": "C2/m", "property": "Bader charges", "method": {"name": "r²SCAN, with Bader's analysis of the density", "program": "our DFT code", "known_error": "In our tests on over 100 crystals, our DFT code's and VASP's mean charges of an element differed by 0.01 e in the median, and by about 0.3 e at most, in perchlorates, where our DFT code's match a calculation with all the electrons."}, "notes": ["A Bader charge is not an oxidation state: in a salt it's usually smaller, and in an alloy it also counts how the atoms share the space.", "Our own script averages the atoms' charges, and gives any maximum of the density on a bond between two like atoms of a non-metal or metalloid to those atoms.", "The remaining notes are on the crystal's structure and ground state.", "r²SCAN can choose the wrong magnetic order, or give one to a crystal that really has none."], "caution": "The crystal's structure or ground state is in some doubt; see the notes after the results.", "structure": {"cell": {"a": 9.55, "b": 5.582, "c": 5.591, "beta": 124.46}, "sites": [["Ca", "4i", 0.2475, 0, 0.725], ["In", "2a", 0, 0, 0], ["Ru", "2d", 0, 0.5, 0.5], ["O", "4i", 0.2659, 0, 0.1557], ["O", "8j", 0.0629, 0.2578, 0.3263]], "relaxed_in": "r²SCAN", "starting_structure": "a calculated one, made by putting other elements into a structure from the Materials Project or the Crystallography Open Database and relaxing it with the learned potential PET-OMat"}, "values": {"mean_charges_e": {"Ca": 1.61, "In": 1.98, "Ru": 2.15, "O": -1.23}, "mean_basin_volumes_Å3": {"Ca": 12.0, "In": 11.1, "Ru": 9.7, "O": 13.0}}, "ground_state": {"method": "r²SCAN", "program": "our DFT code", "energy_above_hull_meV_per_atom": 28, "magnetic_order": "antiferromagnetic"}, "notes_on_the_results": {"notes": ["The remaining notes are on the crystal's structure and ground state.", "Without a U, the gap in r²SCAN of a compound with moments on an open d shell can be several times too narrow.", "The ground state leaves out spin–orbit coupling, which is strong on Ru, and can change or remove the moments, and with them the order and any gap."]}, "run_times": {"this_property": ["Our DFT code, r²SCAN single point with Bader charges (20 atoms, 192 k-points, spin-polarised): 50 s on 16 vCPUs (AMD EPYC)."]}}